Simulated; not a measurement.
{"formula": "SrTeSe2", "space_group": "Pm", "property": "point defect", "of": {"defect": "Sr vacancy", "site": ["Sr", "1a", 0, 0, 0]}, "method": {"name": "HSE06 supercell at one k-point, with the atoms held where r²SCAN+rVV10 left them after a search in PBEsol, and corrected for its size", "program": "VASP 6.6.1, with our DFT code for the band gap and the permittivities, and pydefect 0.10.1 for the correction"}, "notes": ["Charges from +2 to −4 were calculated, in a supercell of 48 atoms whose images lie 11.5 Å apart. There, at one mean-value k-point, away from Γ, VASP relaxed 18 defect structures with PBEsol, and then, with r²SCAN+rVV10, the best at each charge that the defect held. A relaxation stops, often at its first step in the second functional, once it is predicted to gain under 4 meV more in the first or 8 meV in the second, and that gain is counted. One that runs out of steps may have up to 50 meV left. The size correction (after Kumagai and Oba) uses a static permittivity of 9 to 41 by axis. Of two sites it is on the one that is lowest at a charge of 0, by 0.10 eV in PBEsol. Its other charges were started only there, and on another site its levels may differ.", "The remaining notes are on the crystal's structure and ground state.", "Without spin–orbit coupling, a narrow gap in r²SCAN+rVV10 of a compound of Sb, Te, Hg or Tl can be too wide as well as too narrow.", "With spin–orbit coupling a gap in r²SCAN+rVV10 is usually too narrow, so it needn't be nearer the real one than the gap without."], "caution": "Some of these results are doubtful; see the notes after them.", "values": {"host_band_gap_eV": 0.94, "stable_charges": null, "transition_levels": [{"charges": "0/-1", "above_valence_band_eV": null, "below_conduction_band_eV": null}, {"charges": "-1/-2", "above_valence_band_eV": null, "below_conduction_band_eV": null}]}, "structure": {"cell": {"a": 4.434, "b": 7.746, "c": 7.077, "beta": 92.34}, "sites": [["Sr", "1a", 0, 0, 0], ["Sr", "1b", 0.0126, 0.5, 0.3013], ["Te", "1a", 0.2559, 0, 0.4734], ["Te", "1b", 0.3258, 0.5, 0.8731], ["Se", "2c", -0.0094, 0.25, 0.6492], ["Se", "2c", 0.5133, 0.2546, 0.1405]], "relaxed_in": "r²SCAN+rVV10", "starting_structure": "a calculated one from the Alexandria database"}, "ground_state": {"method": "r²SCAN+rVV10", "program": "our DFT code", "energy_above_hull_meV_per_atom": 56, "magnetic_order": "none"}, "notes_on_the_results": {"notes": ["VASP then ran HSE06 on two of the defect's structures and on the perfect cell, with the atoms held. Those are the states that were stable in r²SCAN or might become so, and the hybrid hasn't tested any other charge. The valence-band top is the perfect cell's highest level, moved by r²SCAN's step from its k-point to the true top, and the gap of 0.9 eV is HSE06's by our DFT code. These values leave out spin–orbit coupling, which narrows the ground state's gap by 0.12 eV.", "As the Fermi level rises through the gap, the defect's charge seems to go from 0 to −1, then −2. (0/−1) isn't settled: at a charge of 0, a further hole may well be held like the one before it, but this method can't show by how much. (−1/−2) isn't settled: at a charge of −1, its hole might trap itself in so polar a crystal, and no distortion that would trap it was calculated. It isn't known whether the defect can turn positive.", "Counting from the valence-band top, the study from r²SCAN+rVV10's energies, in the same gap, has (0/−1) not settled; (−1/−2) not settled. Not all of that study's levels are settled.", "At a charge of −2, its 6 nearest Se (at first 3.12 to 3.15 Å away) move by under 0.05 Å on average, and its nearest Te (at first 3.49 Å away) moves about 0.35 Å inwards.", "The study in r²SCAN has these doubts, which the hybrid hasn't tested. Two or more of the vacancy's holes can bond the anions around it in many ways, and the search began from few of those. In our tests on cations' vacancies a wider one lowered some states by over 1 eV, and changed the stable charges of 25 of 38, mostly by adding a positive one low in the gap. So at the charges that hold that many holes the energy may be too high, and a stable charge or a level may be missing or wrong."], "on_the_method": {"known_error": "This sort of defect wasn't checked systematically, but donors' levels deeper than 0.1 eV were 0.3 eV from measured ones on average, and anion vacancies' 0.5 eV."}}, "run_times": {"this_property": ["Our DFT code, r²SCAN single point, 2 runs (8 atoms): 14 s (45 k-points) and 21 s (168 k-points) on 4 vCPUs (AMD EPYC).", "Our DFT code, r²SCAN single point with band energies (8 atoms, 90 k-points, bands at 176 k-points): 17 s on 16 vCPUs (AMD EPYC).", "Our DFT code, r²SCAN single point with band energies, 2 runs (8 atoms, 90 k-points): 19 s (bands at 20 k-points) and 25 s (bands at 30 k-points) on 4 vCPUs (AMD EPYC).", "Our DFT code, HSE06 single point with band energies (8 atoms, 72 k-points, bands at 4 k-points): 2.3 min on 16 vCPUs (AMD EPYC).", "Our DFT code, r²SCAN single point with band energies (8 atoms, 84 k-points, bands at 4 k-points): 17 s on 4 vCPUs (Intel Xeon).", "Our DFT code, r²SCAN DFPT Γ-point phonons, permittivity and Born charges with their ground state (8 atoms, 90 k-points, 420-point k-mesh for the density and further k-points of its own for the field's response): 90 s on 16 vCPUs (AMD EPYC).", "pydefect, finite-size charge corrections, 19 runs: 2 to 3 s each on 4 vCPUs, summing to 40 s.", "Its runs, timed or not, include those on the perfect crystal, and the semilocal search for the defect's structures."]}}